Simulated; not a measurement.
{"formula": "Sr2Mn2O5", "space_group": "Ima2", "property": "band gap", "method": {"name": "HSE06, without phonons or spin–orbit coupling", "program": "dft", "known_error": "In our tests on 44 magnetic insulators of 3d metals, HSE06 missed the measured gap, mostly an edge of absorption, by 0.7 eV on average, and was usually too wide."}, "notes": ["The least direct gap is taken within one spin.", "Coordinates of k are in the reciprocal axes of the conventional cell.", "The remaining notes are on the crystal's structure and ground state.", "r²SCAN+U can choose the wrong magnetic order, or give one to a crystal that really has none."], "caution": "The crystal's structure or ground state is in some doubt; see the notes after the results.", "values": {"band_gap_eV": 2.05, "gap_type": "indirect", "valence_top_at": "zone-boundary point k = (0.5, 0.5, 0)", "conduction_bottom_at": "zone-boundary point k = (1, 0, 0)", "least_direct_gap_eV": 2.16, "least_direct_gap_at": "Γ", "sizes_of_the_largest_moments_within_atomic_spheres_μB": {"Mn": 3.22}}, "measured": ["Measured on Sr2Mn2O5 (Pbam): ordered moment 3.44 μB (for Mn, 20 K, neutron powder diffraction).", "Measured on Sr2Mn2O5 (Pbam): ordered moment 3.44 μB (for Mn, at 20 K, by neutron diffraction, on a powder)."], "structure": {"cell": {"a": 16.748, "b": 5.357, "c": 5.366}, "sites": [["Sr", "8c", 0.1107, 0.0049, 0], ["Mn", "4a", 0, 0, 0.4989], ["Mn", "4b", 0.25, 0.564, 0.9584], ["O", "4b", 0.25, 0.5951, 0.6061], ["O", "8c", 0.0007, 0.7494, 0.748], ["O", "8c", 0.1415, 0.0067, 0.5043]], "relaxed_in": "r²SCAN+U (U = 1.7 eV on Mn)", "starting_structure": "a calculated one from the Materials Project"}, "ground_state": {"method": "r²SCAN+U", "program": "dft", "energy_above_hull_meV_per_atom": 50, "band_gap_eV": 0.87, "magnetic_order": "ferrimagnetic"}, "notes_on_the_results": {"notes": ["Both edges belong to the majority spin.", "The remaining notes are on the crystal's structure and ground state.", "The crystal lies 50 meV per atom above another structure of this formula, a measured one (COD 1001352) in space group Pbam.", "In its magnetic order, a distortion shifts atoms by up to 0.03 Å, which is averaged out in the structure that is given."]}, "run_times": {"this_property": ["HSE06 single point with band energies (18 atoms, 32 k-points, bands at 4 k-points, spin-polarised): 62 s on 16 vCPUs (AMD EPYC)."]}}